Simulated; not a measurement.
{"formula": "BaPd2Au10", "space_group": "Fmmm", "property": "orbital make-up of the electronic states", "method": {"name": "r²SCAN, with Löwdin's projections of the states", "program": "our DFT code", "known_error": "In our tests on 61 crystals, our DFT code and VASP agreed within 0.05 eV on a centre and 1 point on a share nine times in ten, but another choice of orbitals often changes a share by 10 to 60% of itself, and typically moves a centre by 0.1 eV, or by 0.3 for an early metal's d and 0.7 for a metal's p."}, "notes": ["Our DFT code projects the states on free atoms' orbitals, made orthogonal by Löwdin's method, and our own script averages over energy, so counts and shares are approximate.", "A shell's centre is the mean energy of the middle 80% of its filled states, over all its element's atoms, and its marks are the means around their 10% and 90% points. Its count includes its share of the bonds, so a formally empty shell has one too.", "Energies are from the Fermi level, and states are counted down to −12 eV, or −17 for Ba 5p. A shell may have gaps between its marks, so its centre is a mean and needn't be a level. Weight in a distant band can pull a mark far out, and the centre too.", "Densities of states are of both spins, and are converged to about 5%, except beside narrow peaks and in dips. Those at the Fermi level are averaged over about 0.1 eV, so beside a steep edge they take in its tail.", "The empty d shell of Ba is projected on for the shares, and not for the counts.", "The d shell of Ba is wide enough to take in part of the neighbours' states, so its weight at the Fermi level can be too high.", "These states are calculated without spin–orbit coupling, which would split Au 5d and Ba 5p."], "caution": "Some of these results are doubtful; see the notes after them.", "structure": {"cell": {"a": 5.682, "b": 13.159, "c": 13.384}, "sites": [["Ba", "4a", 0, 0, 0], ["Pd", "8d", 0.25, 0, 0.25], ["Au", "8e", 0.25, 0.25, 0], ["Au", "16m", 0, 0.1097, 0.3874], ["Au", "16m", 0, 0.1715, 0.1773]], "relaxed_in": "r²SCAN", "starting_structure": "a calculated one from the Alexandria database"}, "values": {"filled_shells": {"Ba 5p": {"electrons_per_atom": 6.0, "centre_eV": -13.23, "lower_mark_eV": -13.3, "upper_mark_eV": -12.3}, "Pd 4d": {"electrons_per_atom": 9.4, "centre_eV": -2.36, "lower_mark_eV": -4.9, "upper_mark_eV": -0.9}, "Au 5d": {"electrons_per_atom": 9.8, "centre_eV": -4.07, "lower_mark_eV": -5.9, "upper_mark_eV": -2.2}}, "states_at_the_fermi_level_per_eV_per_atom": 0.29, "mean_states_per_eV_per_atom_in_ranges_from_the_fermi_level": {"−1.5 to 0 eV": 0.57, "−0.3 to 0 eV": 0.31, "0 to 0.3 eV": 0.31, "0 to 1.5 eV": 0.26}, "shares_at_the_fermi_level_percent": {"Au 5d": 21, "Pd 4d": 18, "Ba 5d": 7, "the rest": 54}, "states_at_the_fermi_level_per_eV_per_atom_of_its_element": {"Ba 5d": 0.25, "Pd 4d": 0.34, "Au 5d": 0.08}}, "ground_state": {"method": "r²SCAN", "program": "our DFT code", "energy_above_hull_meV_per_atom": 25, "magnetic_order": "none"}, "notes_on_the_results": {"notes": ["Within 1.5 eV of the Fermi level the density of states, per eV and atom and averaged over about 0.1 eV, is highest (1.11) at the lower end of that range. Within 1.5 eV of the Fermi level it is lowest (0.22) at +0.55 eV.", "The rest of the states lies in shells that aren't named, such as most elements' outer s, or in no orbital, as between the atoms. At the Fermi level it is so large that the named shells are a poor description. Most metals' empty p shells aren't projected on, so their neighbours' counts and shares take in part of that weight."]}, "run_times": {"this_property": ["Our DFT code, r²SCAN single point with density of states, 2 runs (13 atoms, 7×7×7 k-mesh, 14×14×14 k-mesh for the density of states): 74 s to 1.7 min each on 16 vCPUs (AMD EPYC).", "Of these, the runs added for the analysis of the shells (methods run: r²SCAN) used 27 vCPU-minutes.", "Of these, the runs added for the analysis of the Fermi level (methods run: r²SCAN) used 20 vCPU-minutes.", "A calculation may also rest on runs that weren't added for it."]}}